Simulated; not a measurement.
{"formula": "Ca2P2S6", "space_group": "P2_1/c", "property": "point defect", "of": {"defect": "interstitial H"}, "method": {"name": "r²SCAN supercell at one k-point, searched from several starting structures in PBEsol, corrected for its size, and set against HSE06's band edges", "program": "VASP 6.6.1, with our DFT code for the band edges and the permittivity, and pydefect 0.10.1 for the correction", "known_error": "Hydrogen's levels were 0.07 eV from measured ones on average in eight semiconductors, though in wide gaps it came out deep where a shallow state is also seen; formation energies were 0.5 eV off for Schottky and Frenkel pairs, nearly all in halides, and a like calculation of neutral oxygen vacancies was 0.8 eV off."}, "notes": ["Charges from +1 to −3 were calculated, in a supercell of 60 atoms whose images lie 9.8 Å apart. There, at one mean-value k-point, away from Γ, VASP relaxed 19 defect structures with PBEsol, and then, with r²SCAN, the best at each charge that the defect held. A relaxation stops, often at its first step in the second functional, once it is predicted to gain under 4 meV more in the first or 8 meV in the second, and that gain is counted. One that runs out of steps may have up to 50 meV left. The size correction (after Kumagai and Oba) uses a static permittivity of 8.8 to 11.6 by axis.", "A charge more negative than −1 would be unusual for this defect, and isn't counted. Its last electrons may be trapped on the host's atoms beside it. Whether a charge more negative than −1 is stable isn't known, since that turns on an energy that this method can't give.", "Only its likeliest places were calculated, so a lower one may have been missed. Only the nearest neighbours are listed, so longer bonds may be left out. HSE06 often makes so wide a gap too narrow, by a few tenths of an eV or, in the widest, by over 2 eV, so levels may lie further from one edge or both than is given, and one just inside the true gap may be missed. The edges' error also passes into the formation energies of charged states, and of those with a shallow or localised carrier.", "The remaining notes are on the crystal's structure and ground state.", "The gap in r²SCAN is typically 20 to 30% too narrow, by our tests."], "caution": "Some of these results are doubtful; see the notes after them.", "structure": {"cell": {"a": 6.575, "b": 7.316, "c": 11.135, "beta": 124.07}, "sites": [["Ca", "4e", 0.2134, 0.1193, 0.2525], ["P", "4e", 0.1351, 0.6087, 0.0659], ["S", "4e", 0.0797, 0.1937, 0.9324], ["S", "4e", 0.2748, 0.6933, 0.9531], ["S", "4e", 0.3832, 0.0067, 0.7592]], "relaxed_in": "r²SCAN", "starting_structure": "a calculated one from the Materials Project"}, "values": {"host_band_gap_eV": 4.22, "stable_charges": [1, -1], "further_charges_may_be_stable": true, "transition_levels": [{"charges": "+1/-1", "above_valence_band_eV": 2.34, "below_conduction_band_eV": 1.89}], "formation_energy_with_fermi_level_at_valence_band_top_eV": {"+1": -0.36, "0": 2.29, "-1": 4.31}, "formation_energy_with_fermi_level_in_mid_gap_eV": 1.75, "growth_for_these_energies": {"favours_the_defect": "most", "chemical_potentials_from_elements_at_0_K_eV": {"H": -0.71}, "in_equilibrium_with": ["H₂ gas at 1000 K and 1 bar"]}, "capture_of_a_carrier": {"charge_before": 0, "captures": "electron", "zero_phonon_line_eV": 2.2, "relaxation_energy_eV": 1.5, "mean_phonon_energy_meV": null, "huang_rhys_factor": null, "classical_barrier_to_nonradiative_capture_eV": null, "emission_peak_if_radiative_eV": 0.7, "emission_width_at_300_K_eV": 0.68}}, "ground_state": {"method": "r²SCAN", "program": "our DFT code", "energy_above_hull_meV_per_atom": 0, "magnetic_order": "none"}, "notes_on_the_results": {"notes": ["Aligned by the mean electrostatic potential, HSE06's valence-band top lies 0.41 eV below r²SCAN's, and its conduction-band bottom 0.27 eV above r²SCAN's, whose gap is 3.54 eV with the supercell's settings. Unless it is said below, a deep level stays put while those edges move, so its depth changes by that edge's shift.", "The level (+1/−1) takes more than one electron at once (negative U), and there the charge 0 lies 0.31 eV higher.", "At a charge of +1, it has 1 S at 1.35 Å. At a charge of −1, it has 1 P at 1.42 Å. At a charge of −3, it has 1 P at 1.44 Å, and one P atom has moved 0.9 Å towards it.", "At a charge of 0 the defect can capture an electron from the conduction-band bottom, which frees 2.20 eV. The atoms then rearrange, by 8.0 amu^½ Å in mass-weighted distance, and give 1.50 eV to phonons, so the emission peaks at 0.70 eV. Of that relaxation, 0.14 eV is the correction for the cell's size, mostly for the ions' polarisation beyond it. The motion and its forces are only those within the cell. An atom moves by 1.5 Å or more, so that distance is too long if a like site lies nearer. By the forces that set off that motion, the phonons' mean energy is 25 meV, and so the Huang–Rhys factor is 60. That makes the band 0.46 eV wide at half its height in the cold, and 0.68 eV at 300 K. The two states' parabolas cross 0.08 eV up, which is the classical barrier to capture without light. Any error in HSE06's gap passes into these energies. This capture is at the level (0/−1), 2.03 eV above the valence-band top and 2.20 eV below the conduction-band bottom. That isn't among the levels above, since the state at a charge of 0 misses being stable by 0.31 eV where it comes nearest. In that state, with one unpaired electron and 85% of the atoms' spin on one P and two S, it has 1 S at 1.34 Å. One pair of parabolas doesn't describe so long a move, so the phonons' energy, the Huang–Rhys factor and the barrier can't be trusted. The electron is taken from its band's edge, though by this method it first traps itself in this crystal, by 0.61 eV, which would lower the zero-phonon line by as much. In our tests in GaN, this method's emission peaks were 0.15 to 0.9 eV too low.", "These numbers aren't settled, and are only for information. With the Fermi level at the valence-band top, the formation energy came out at 8.36 eV at a charge of −2 and 12.00 eV at −3. Counted from the valence-band top, the runs put the level (−1/−3) at 3.84 eV.", "H₂ is taken as no richer than at 1000 K and 1 bar, and all else is at 0 K. Steam and hydrogen's other gaseous compounds are counted only as solids at 0 K, so in a crystal that hydrogen reduces easily the true formation energy is higher. With the Fermi level less than 0.36 eV above the valence-band top its energy is below zero, so it would form until it had pushed the Fermi level back."]}, "run_times": {"this_property": ["Our DFT code, r²SCAN single point (20 atoms, 24 k-points): 10 s on 4 vCPUs (AMD EPYC).", "Our DFT code, HSE06 single point with band energies (20 atoms, 12 k-points, bands at 3 k-points): 85 s on 16 vCPUs (AMD EPYC).", "Our DFT code, r²SCAN single point with band energies (20 atoms, 54 k-points, bands at 4 k-points): 8 s on 16 vCPUs (AMD EPYC).", "Our DFT code, r²SCAN DFPT Γ-point phonons, permittivity and Born charges with their ground state (20 atoms, 24 k-points, further k-points of its own for the field's response): 45 s on 16 vCPUs (AMD EPYC).", "pydefect, finite-size charge corrections, 23 runs: 2 s each on 4 vCPUs (Intel Xeon), summing to 46 s.", "Its runs, timed or not, include those on the perfect crystal, and any on an element, but not those behind its hull of competing phases."]}}